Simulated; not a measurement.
{"formula": "Na2BeSe2", "space_group": "Ibam", "property": "Bader charges", "method": {"name": "r²SCAN, with Bader's analysis of the density", "program": "our DFT code", "known_error": "In our tests on over 100 crystals, our DFT code's and VASP's mean charges of an element differed by 0.01 e in the median, and by about 0.3 e at most, in perchlorates, where our DFT code's match a calculation with all the electrons."}, "notes": ["A Bader charge is not an oxidation state: in a salt it's usually smaller, and in an alloy it also counts how the atoms share the space.", "Our own script averages the atoms' charges, and gives any maximum of the density on a bond between two like atoms of a non-metal or metalloid to those atoms.", "The remaining notes are on the crystal's structure and ground state.", "The gap in r²SCAN is typically 20 to 30% too narrow, by our tests."], "structure": {"cell": {"a": 6.21, "b": 11.691, "c": 5.802}, "sites": [["Na", "8j", 0.1722, 0.3577, 0], ["Be", "4a", 0, 0, 0.25], ["Se", "8j", 0.1962, 0.1073, 0]], "relaxed_in": "r²SCAN", "starting_structure": "a calculated one, made by putting other elements into a structure from the Materials Project or the Crystallography Open Database and relaxing it with the learned potential PET-OMat"}, "values": {"mean_charges_e": {"Na": 0.85, "Be": 1.63, "Se": -1.67}, "mean_basin_volumes_Å3": {"Na": 9.8, "Be": 2.4, "Se": 41.7}}, "ground_state": {"method": "r²SCAN", "program": "our DFT code", "energy_above_hull_meV_per_atom": 0, "magnetic_order": "none"}, "run_times": {"this_property": ["Our DFT code, r²SCAN single point with Bader charges (10 atoms, 200 k-points): 13 s on 4 vCPUs (AMD EPYC)."]}}